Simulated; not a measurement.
{"step": "CH3N(CH)CH2* → CH3N(CH)CH* + H*", "face": "Ir(111)", "about": "Part of a network of reactions for the thermal atomic layer deposition of Ir on itself. The slab was cut from the crystal at rev-vdW-DF2's lattice (a = 3.859 Å), and is 11.1 Å thick, with its lowest 67% of atoms held. In rev-vdW-DF2's tests of this slab with Cl, CO and an adatom, a finer k-mesh than the energies' moved an energy of adsorption by up to 0.02 eV (1.0%), a wider cell (where the site was the same) by 0.05 eV (2.3%), and more held layers by 0.06 eV (2.9%), where the percentages are of those energies' mean size.", "method": "Plane-wave PAW DFT in our DFT code. rev-vdW-DF2 made the structures and vibrations, from starts that learned potentials proposed, and r²SCAN+rVV10, optB88-vdW and RPBE are single points on those structures. optB88-vdW is close kin to rev-vdW-DF2, so their agreement shows little, and RPBE has no dispersion, so it binds large fragments too weakly. A star marks what is adsorbed. Each fragment is alone in its cell on a clean face, where a film that grows is crowded and rough. Energies are electronic, with no zero-point energy unless they say so. The slab is Ir96, with its lowest 64 atoms held, in a cell of 1.03 nm² by 30 Å, with a dipole correction. Its k-mesh is 2×2 shifted for structures and 3×3 shifted for energies, which are extrapolated from a Gaussian smearing of 0.2 eV. Each energy had a search for lower electronic states. rev-vdW-DF2's also tested for a magnet, and the other methods have spin only where it found one. Wavenumbers are with the slab held still, so by the reduced mass the stretch of a bond to one of its atoms is too low, by up to about half where that atom is much the lighter. Reactants and products are each at their lowest found, and apart, from runs that aren't among those timed here. Atoms count as bonded within 1.22 times the sum of their covalent radii plus 0.1 Å, and hollows of different stacking aren't told apart.", "search": "The learned potential PET-MAD began 18 scans and 40 guesses with the bonds half made, and refined the lowest, which it also tried at 24 other places. Another learned potential climbed from 32 copies of the lowest tops. DFT tried 3 of the lowest paths, and a lower one may exist. Moves between sites and conformers are taken to be faster than the step. One calculator jumped between all these structures, which is the likely cause of any warning on its trajectory's energy.", "known_errors": ["Against 15 barriers of small molecules on Ru, Rh, Ir and NiAl, derived from measurements (three are those of functionals that match molecular beams, one of them RPBE), the mean absolute error was 0.41 eV (46% of the mean size) in rev-vdW-DF2, 0.50 (55%) in r²SCAN+rVV10, 0.35 (39%) in optB88-vdW and 0.16 (18%) in RPBE. On average rev-vdW-DF2 put the 7 from the gas 0.56 eV (77%) too low, the 5 splittings on the surface 0.29 eV (31%) too low and the 3 recombinations 0.28 eV (22%) too high. In rev-vdW-DF2, 29 differences between them of over 0.2 eV (0.87 on average) were 58% off, and 86% had the right sign. So rev-vdW-DF2 missed our pass mark (0.2 eV and 25%, with differences under 50% off and 85% right in sign). RPBE met it. Trends between faces are barely tested. No measured case had a halogen, a precursor or a large ligand, or was on Mo or a silicide.", "A random 162 steps were searched again on PET-MAD alone, about three times as hard and from another seed. In rev-vdW-DF2 its top was over 0.1 eV lower (about 14% of a typical barrier) in 24, and that much higher in 11. Only 10 of the lower ones were converged saddles that lead to the products, and those were at most 0.5 eV lower.", "As a test of the program alone, VASP made r²SCAN+rVV10 single points on the same structures for 1099 steps of smaller fragments without spin. Its barriers differed from our DFT code's by a mean 0.004 eV (0.6% of their mean size), and by at most 0.03."], "outcome": "The top is a saddle that was converged on DFT's forces, with a negative curvature along its mode. DFT relaxations from its two sides gave the structures before and after it. Those could stop at 0.05 eV/Å, so either may be a shelf and no true minimum.", "top_above_the_reactants_eV": {"rev-vdW-DF2": 0.54, "r²SCAN+rVV10": 0.52, "optB88-vdW": 0.57, "RPBE": 0.34, "range": "0.23 eV, 47% of their mean size (0.05 eV without RPBE)"}, "reaction_energy_eV": {"rev-vdW-DF2": -0.15, "r²SCAN+rVV10": -0.19, "optB88-vdW": -0.16, "RPBE": -0.36, "range": "0.21 eV, 98% of their mean size (0.04 eV without RPBE)", "signs": "agree"}, "rates": {"about": "By transition-state theory, at kT/h over the highest in free energy of the top and the two sides, with no tunnelling, diffusion or count of equivalent paths. Where two fragments meet, a constant is per site, and is to be multiplied by both coverages. The adsorbate's atoms vibrate harmonically on a rigid slab, with imaginary modes and those under 50 cm⁻¹ raised to that, which understates the entropy of what is loosely bound.", "°C": [200, 300, 400], "forward": {"rev-vdW-DF2_zero_point_change_to_the_top_eV": -0.12, "rev-vdW-DF2_prefactor_over_the_top_at_300_°C_per_s": "4.7e+13", "log10_rate_constant_per_s": {"rev-vdW-DF2": [9.1, 9.9, 10.6], "r²SCAN+rVV10": [9.3, 10.1, 10.7], "optB88-vdW": [8.7, 9.7, 10.3], "RPBE": [11.3, 11.8, 12.1], "range": [2.6, 2.1, 1.8], "range_without_RPBE": [0.6, 0.4, 0.4]}}, "backward": {"rev-vdW-DF2_zero_point_change_to_the_top_eV": -0.01, "rev-vdW-DF2_prefactor_over_the_top_at_300_°C_per_s": "6.3e+12", "log10_rate_constant_per_s": {"rev-vdW-DF2": [5.5, 6.8, 7.7], "r²SCAN+rVV10": [5.4, 6.7, 7.6], "optB88-vdW": [5.2, 6.5, 7.4], "RPBE": [5.5, 6.8, 7.7], "range": [0.3, 0.3, 0.3], "range_without_RPBE": [0.3, 0.3, 0.3]}}}, "in_rev-vdW-DF2": {"apart": {"CH3N(CH)CH2*": "C to 2 Ir; N to 1 Ir; C to 1 Ir", "CH3N(CH)CH*": "C to 2 Ir; C to 1 Ir", "H*": "H to 1 Ir"}, "along_the_path": {"before": {"eV_against_the_top_on_the_structures_mesh": -0.48, "parting_C4–H5_Å": 1.1, "bonded": "C to 1 Ir (×2)"}, "top": {"eV_against_the_top_on_the_structures_mesh": 0.0, "parting_C4–H5_Å": 1.43, "bonded": "C to 1 Ir; C to 2 Ir; H to 1 Ir"}, "after": {"eV_against_the_top_on_the_structures_mesh": -0.56, "parting_C4–H5_Å": 2.8, "bonded": "C to 1 Ir; C to 2 Ir; H to 2 Ir"}}, "at_the_top": {"bonds_to_the_slab_Å": {"C1–Ir(s)": [1.94], "C4–Ir(s)": [2.09, 2.29], "H5–Ir(s)": [1.68]}, "own_bonds_Å": {"C1–N3": 1.33, "N3–C4": 1.44, "N3–C7": 1.46}, "bader_charge_e": -0.01, "bader_charges_e": {"C1": 0.42, "N3": -1.12, "C4": 0.13, "C7": 0.33}, "work_function_eV": {"clean": 5.75, "with_it": 4.21}, "d_band_centre_of_the_bonded_atoms_when_clean_eV": -2.13, "largest_move_of_a_slab_atom_Å": 0.14, "wavenumbers_cm-1": "626i 74 145 153 194 257 311 375 443 641 688 747 834 876 1023 1034 1100 1119 1220 1302 1386 1429 1441 1485 1875 2945 2992 3008 3029 3055", "structure_Å": "C1 0.00 0.00 2.06; H2 0.74 0.44 2.73; N3 -1.07 -0.51 2.65; C4 -2.06 -1.14 1.83; H5 -1.52 -2.47 1.79; H6 -2.91 -1.47 2.45; C7 -1.28 -0.50 4.10; H8 -1.32 -1.54 4.48; H9 -2.22 0.01 4.34; H10 -0.45 0.03 4.58; Ir(s) 0.14 -0.05 0.12; Ir(s) -1.31 -2.47 0.12; Ir(s) -2.67 -0.11 0.11"}}, "run_times": ["a search for a fragment's poses with the learned potential PET-MAD (106 atoms): 434 s on 16 vCPUs (AMD EPYC).", "a search for a step's saddles with the learned potential PET-MAD (106 atoms): 1,379 s on 16 vCPUs (Intel Xeon).", "rev-vdW-DF2 search for a saddle and its ends in our DFT code, with the learned potential PET-MAD choosing the steps (106 atoms): 1,352 s on 16 vCPUs (AMD EPYC).", "rev-vdW-DF2 relaxation of a slab in our DFT code (96 atoms): 58 s on 16 vCPUs (AMD EPYC).", "rev-vdW-DF2 single point on a slab in our DFT code, with a search for lower electronic states, 3 runs (96 to 106 atoms): 37 to 787 s each on 16 vCPUs (AMD EPYC, Intel Xeon).", "r²SCAN+rVV10 single point on a slab in our DFT code, with a search for lower electronic states, 2 runs (96 to 106 atoms): 276 to 430 s each on 16 vCPUs (AMD EPYC, Intel Xeon).", "optB88-vdW single point on a slab in our DFT code, with a search for lower electronic states, 2 runs (96 to 106 atoms): 70 to 136 s each on 16 vCPUs (AMD EPYC, Intel Xeon).", "RPBE single point on a slab in our DFT code, with a search for lower electronic states, 2 runs (96 to 106 atoms): 52 to 58 s each on 16 vCPUs (AMD EPYC).", "searches for saddles and their ends with a learned potential, and not DFT (106 atoms): 11 s on one shared H100.", "rev-vdW-DF2 force constants of an adsorbate by finite differences in our DFT code, 2 runs (106 atoms): 907 to 1,564 s each on 16 vCPUs (AMD EPYC, Intel Xeon)."]}